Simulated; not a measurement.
{"formula": "TiV2Al2", "space_group": "P4/mbm", "property": "plasma frequency and Fermi velocity", "method": {"name": "r²SCAN", "program": "The DFT code and BoltzTraP2 26.3.1", "known_error": "In our tests on 28 metals, its plasma frequencies missed the measured ones by 13% in the median and were mostly too high, most of all in the magnets Fe and FeSn, at 1.7 and 2.6 times the measured."}, "notes": ["BoltzTraP2 interpolated the bands from 98 irreducible k-points. The sums over the Fermi surface are at 300 K, without spin–orbit coupling. The plasma frequency is Drude's, unscreened. All electrons are taken to have one mean free path λ, which isn't calculated. Correlations that make electrons heavier are left out.", "These are the figures of the magnetic order that is given, and can change much with that order.", "The remaining notes are on the crystal's structure and ground state.", "r²SCAN can give a metal moments that are too large, or that the real one lacks, and can choose the wrong order."], "caution": "The crystal's structure or ground state is in some doubt; see the notes after the results.", "structure": {"cell": {"a": 6.923, "c": 3.214}, "sites": [["Ti", "2a", 0, 0, 0], ["V", "4h", 0.1719, 0.6719, 0.5], ["Al", "4g", 0.3721, 0.8721, 0]], "relaxed_in": "r²SCAN", "starting_structure": "a calculated one from the Alexandria database"}, "values": {"plasma_frequency_eV": 2.67, "rms_fermi_velocity_1e5_m_per_s": 2.61, "resistivity_times_mean_free_path_1e-16_ohm_m2": 20.4, "lowest_plasma_frequency_eV": 1.65, "highest_plasma_frequency_eV": 3.99, "resistivity_times_mean_free_path_along_best_axis_1e-16_ohm_m2": 9.81, "resistivity_times_mean_free_path_along_worst_axis_1e-16_ohm_m2": 44.2}, "ground_state": {"method": "r²SCAN", "program": "dft", "energy_above_hull_meV_per_atom": 174, "magnetic_order": "antiferromagnetic"}, "notes_on_the_results": {"notes": ["The plasma frequency is 1.65 eV in the ab plane and 3.99 along c, with a root mean square of 2.67. On their own k-mesh, these sums have 0.62 states per eV and atom at the Fermi level.", "The resistivity times λ is 44.2 × 10⁻¹⁶ Ω m² in the ab plane and 9.81 along c, with a harmonic mean of 20.4.", "The remaining notes are on the crystal's structure and ground state.", "In its magnetic order, a distortion shifts atoms by up to 0.02 Å, which is averaged out in the structure that is given."]}, "run_times": {"this_property": ["r²SCAN single point with band energies, 3 runs (20 atoms, 288 k-points, spin-polarised): from 63 s (bands at 46 k-points) to 2.1 min (bands at 320 k-points) on 16 vCPUs (Intel Xeon), summing to 4.3 min.", "BoltzTraP2, band interpolation and Boltzmann transport, 2 runs (20 atoms): 5 s (32 bands, 46 irreducible k-points) and 5 s (30 bands, 98 irreducible k-points) on 4 vCPUs (AMD EPYC).", "Together these used 70 vCPU-minutes."]}}